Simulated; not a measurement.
{"formula": "Ag3Bi", "space_group": "P6_3/mmc", "property": "electric field gradients and quadrupole couplings", "method": {"name": "r²SCAN", "program": "dft", "known_error": "In our tests on 74 crystals, 83 quadrupole couplings of various elements lay typically 10% from the measured ones, and within 25% four times in five, though small ones can be far off."}, "notes": ["The gradients are for atoms at rest. Vzz is the tensor's principal value of largest size. A coupling is the size of eQVzz/h, for the isotope's tabulated quadrupole moment Q (Stone, IAEA, INDC(NDS)-0833, 2021, and for Bi arXiv:2503.19488). The gradients are calculated with harder PAW data than usual, which can change the gradients at elements other than Bi by about a tenth.", "Spin–orbit coupling is left out, which can move the gradients at and beside Bi. In our tests it moved some heavy elements' by next to nothing, and Bi's in Bi₂Se₃ by over half."], "caution": "Some of these results are doubtful; see the notes after them.", "values": {"sites": {"Ag": {"Vzz_1e21_V_per_m2": -1.28, "asymmetry": 0.03}, "Bi": {"Vzz_1e21_V_per_m2": -10.2, "asymmetry": 0.0, "Vzz_axis": "along c", "isotope": "209Bi", "quadrupole_coupling_size_MHz": 104, "highest_NQR_line_MHz": 17.3}}}, "structure": {"cell": {"a": 6.264, "c": 4.835}, "sites": [["Ag", "6h", 0.8447, 0.6894, 0.25], ["Bi", "2c", "1/3", "2/3", 0.25]], "relaxed_in": "r²SCAN", "starting_structure": "a calculated one from the Alexandria database"}, "ground_state": {"method": "r²SCAN", "program": "dft", "energy_above_hull_meV_per_atom": 81, "magnetic_order": "none"}, "notes_on_the_results": {"notes": ["By Löwdin's projections, Bi's p orbital along the axis of Vzz holds 1.30 electrons, and the two across it 1.25 each on average. These counts move charge from anions to cations, so they compare only between sites with like neighbours, and to about 0.03 electron. In our tests an imbalance of under 0.2 electron followed the gradient poorly.", "At Ag, a coarser mesh of k-points may change the gradient by up to a quarter, or by 0.04 × 10²¹ V/m² where it is small."]}, "run_times": {"this_property": ["r²SCAN single point with electric field gradients (8 atoms, 2,873 k-points, 800 eV cutoff): 27 s on 16 vCPUs (AMD EPYC).", "r²SCAN single point with electric field gradients (8 atoms, 1,300 k-points, 800 eV cutoff): 56 s on 4 vCPUs (AMD EPYC).", "r²SCAN single point (8 atoms, 704 k-points): 14 s on 4 vCPUs (AMD EPYC).", "Together these used 12 vCPU-minutes."]}}